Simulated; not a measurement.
{"formula": "YScGe2O7", "space_group": "C2", "property": "electronic permittivity and Born charges", "method": {"name": "HSE06 perturbation theory, with the ions held, on the structure from r²SCAN", "program": "dft", "known_error": "In our tests of HSE06 on 19 crystals without moments, the electronic permittivity was typically 2% from the measured one, and at worst 35% too low."}, "notes": ["The indices and the reflectance, at normal incidence, hold well below the gap and above the vibrations, and the polarisability is by Clausius and Mossotti's relation. A single permittivity is a mean over directions, and the single index and the reflectance follow from the mean electronic permittivity. The principal indices are listed lowest first, and the birefringence is their spread.", "Tensors have x along a and y in the plane of a and b, and a Born tensor is that of the atom at its site's listed position, with a row for each direction of the field. An element's sites are numbered in the structure's order.", "The structure's stability wasn't tested in HSE06.", "The remaining notes are on the crystal's structure and ground state.", "The gap in r²SCAN is typically 20 to 30% too narrow, by our tests."], "values": {"electronic_permittivity": 3.29, "refractive_index": 1.81, "principal_refractive_indices": [1.794, 1.813, 1.834], "birefringence": 0.04, "reflectance_below_the_gap": 0.084, "electronic_polarisability_Å3_per_formula_unit": 14.9, "electronic_permittivity_tensor": [[3.35, 0, 0.04], [0, 3.29, 0], [0.04, 0, 3.23]], "born_charges_e": [{"site": "Y", "mean": 3.76, "tensor": [[3.94, 0, 0.26], [0, 3.88, 0], [0.26, 0, 3.45]]}, {"site": "Sc", "mean": 3.81, "tensor": [[4.14, 0, -0.01], [0, 3.83, 0], [0.12, 0, 3.46]]}, {"site": "Ge", "mean": 3.56, "tensor": [[3.7, 0.19, -0.03], [0.02, 3.35, -0.05], [-0.09, -0.06, 3.63]]}, {"site": "O1", "mean": -1.99, "tensor": [[-3.12, 0, 0.52], [0, -1.36, 0], [0.53, 0, -1.5]]}, {"site": "O2", "mean": -2.14, "tensor": [[-1.73, 0.05, -0.61], [0.01, -2.11, 0.03], [-0.53, 0.03, -2.58]]}, {"site": "O3", "mean": -2.07, "tensor": [[-2.01, 0.25, -0.03], [0.35, -2.35, 0.82], [-0.08, 0.74, -1.85]]}, {"site": "O4", "mean": -2.13, "tensor": [[-2.43, 0.08, 0.29], [0.16, -2.06, 0.72], [0.26, 0.69, -1.9]]}]}, "structure": {"cell": {"a": 6.824, "b": 8.824, "c": 4.885, "beta": 101.49}, "sites": [["Y", "2a", 0, 0, 0], ["Sc", "2a", 0, 0.6088, 0], ["Ge", "4c", 0.2279, 0.292, 0.4137], ["O", "2b", 0, 0.2335, 0.5], ["O", "4c", 0.1023, 0.7995, 0.2692], ["O", "4c", 0.214, 0.4584, 0.2174], ["O", "4c", 0.2384, 0.6359, 0.7938]], "relaxed_in": "r²SCAN", "starting_structure": "a calculated one from the Alexandria database"}, "ground_state": {"method": "r²SCAN", "program": "dft", "energy_above_hull_meV_per_atom": 7, "magnetic_order": "none"}, "run_times": {"this_property": ["HSE06 single point (11 atoms, 24 k-points): 6 s on 16 vCPUs (AMD EPYC).", "HSE06 DFPT permittivity and Born charges with their ground state (11 atoms, 24 k-points, further k-points of its own for the field's response): 27 s on 16 vCPUs (AMD EPYC).", "Together these used 8.8 vCPU-minutes."]}}